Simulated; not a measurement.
{"formula": "PtInAl", "space_group": "Pnma", "property": "orbital make-up of the electronic states", "method": {"name": "r²SCAN, with Löwdin's projections of the states", "program": "our DFT code", "known_error": "In our tests on 61 crystals, our DFT code and VASP agreed within 0.05 eV on a centre and 1 point on a share nine times in ten, but another choice of orbitals often changes a share by 10 to 60% of itself, and typically moves a centre by 0.1 eV, or by 0.3 for an early metal's d and 0.7 for a metal's p."}, "notes": ["Our DFT code projects the states on free atoms' orbitals, made orthogonal by Löwdin's method, and our own script averages over energy, so counts and shares are approximate.", "A shell's centre is the mean energy of the middle 80% of its filled states, over all its element's atoms, and its marks are the means around their 10% and 90% points. Its count includes its share of the bonds, so a formally empty shell has one too.", "Energies are from the Fermi level, and states are counted down to −12 eV, or −17 for In 5s, In 5p and Al 3p. A shell may have gaps between its marks, so its centre is a mean and needn't be a level. Weight in a distant band can pull a mark far out, and the centre too.", "Densities of states are of both spins, and are converged to about 5%, except beside narrow peaks and in dips. Those at the Fermi level are averaged over about 0.1 eV, so beside a steep edge they take in its tail.", "The rest of the states lies in shells that aren't named, such as most elements' outer s, or in no orbital, as between the atoms. Most metals' empty p shells aren't projected on, so their neighbours' counts and shares take in part of that weight.", "These states are calculated without spin–orbit coupling, which would split In 5p and Pt 5d."], "values": {"filled_shells": {"Pt 5d": {"electrons_per_atom": 9.0, "centre_eV": -4.32, "lower_mark_eV": -5.9, "upper_mark_eV": -2.8}, "In 5s": {"electrons_per_atom": 1.1, "centre_eV": -5.99, "lower_mark_eV": -9.6, "upper_mark_eV": -1.4}, "In 5p": {"electrons_per_atom": 2.0, "centre_eV": -4.27, "lower_mark_eV": -8.7, "upper_mark_eV": -0.9}, "Al 3p": {"electrons_per_atom": 2.1, "centre_eV": -4.53, "lower_mark_eV": -8.6, "upper_mark_eV": -0.9}}, "states_at_the_fermi_level_per_eV_per_atom": 0.34, "mean_states_per_eV_per_atom_in_ranges_from_the_fermi_level": {"−1.5 to 0 eV": 0.31, "−0.3 to 0 eV": 0.31, "0 to 0.3 eV": 0.34, "0 to 1.5 eV": 0.32}, "shares_at_the_fermi_level_percent": {"Al 3p": 26, "In 5p": 23, "Pt 5d": 21, "In 5s": 10, "the rest": 20}, "states_at_the_fermi_level_per_eV_per_atom_of_its_element": {"Pt 5d": 0.21, "In 5s": 0.1, "In 5p": 0.24, "Al 3p": 0.26}}, "structure": {"cell": {"a": 6.568, "b": 3.952, "c": 8.187}, "sites": [["Pt", "4c", 0.2283, 0.25, 0.1385], ["In", "4c", 0.4551, 0.25, 0.8381], ["Al", "4c", 0.3587, 0.25, 0.4474]], "relaxed_in": "r²SCAN", "starting_structure": "a calculated one from the Alexandria database"}, "ground_state": {"method": "r²SCAN", "program": "our DFT code", "energy_above_hull_meV_per_atom": 97, "magnetic_order": "none"}, "notes_on_the_results": {"notes": ["Within 1.5 eV of the Fermi level the density of states, per eV and atom and averaged over about 0.1 eV, is highest (0.37) at the lower end of that range. Within 1.5 eV of the Fermi level it is lowest (0.25) at −0.40 eV."]}, "run_times": {"this_property": ["Our DFT code, r²SCAN single point with density of states (12 atoms, 270 k-points, 1,360-point k-mesh for the density of states): 26 s on 16 vCPUs (AMD EPYC)."]}}